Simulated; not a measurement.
{"formula": "Ti2GaAl6", "space_group": "C2/m", "property": "electric field gradients and quadrupole couplings", "method": {"name": "r²SCAN", "program": "dft", "known_error": "In our tests on 74 crystals, 83 quadrupole couplings of various elements lay typically 10% from the measured ones, and within 25% four times in five, though small ones can be far off."}, "notes": ["The gradients are for atoms at rest. Vzz is the tensor's principal value of largest size. A coupling is the size of eQVzz/h, for the isotope's tabulated quadrupole moment Q (Stone, IAEA, INDC(NDS)-0833, 2021). A site's number counts its element's sites in the structure's order."], "caution": "Some of these results are doubtful; see the notes after them.", "values": {"sites": {"Ti": {"Vzz_1e21_V_per_m2": -2.31, "asymmetry": 0.55, "isotope": "49Ti", "quadrupole_coupling_size_MHz": 13.8, "highest_NQR_line_MHz": 2.86}, "Ga": {"Vzz_1e21_V_per_m2": 9.71, "asymmetry": 0.11, "isotope": "69Ga", "quadrupole_coupling_size_MHz": 40.2, "highest_NQR_line_MHz": 20.1}, "Al1": {"Vzz_1e21_V_per_m2": 1.52, "asymmetry": 0.64, "Vzz_axis": "at 14° to its shortest bond (to Al)", "isotope": "27Al", "quadrupole_coupling_size_MHz": 5.38, "highest_NQR_line_MHz": 1.51}, "Al2": {"Vzz_1e21_V_per_m2": 2.02, "asymmetry": 0.42, "Vzz_axis": "at 58° to its shortest bond (to Al)", "isotope": "27Al", "quadrupole_coupling_size_MHz": 7.16, "highest_NQR_line_MHz": 2.08}, "Al3": {"Vzz_1e21_V_per_m2": 0.91, "asymmetry": 0.91, "Vzz_axis": "along b", "isotope": "27Al", "quadrupole_coupling_size_MHz": 3.21, "highest_NQR_line_MHz": 0.862}}}, "structure": {"cell": {"a": 12.631, "b": 3.871, "c": 6.226, "beta": 110.47}, "sites": [["Ti", "4i", 0.4459, 0, 0.6863], ["Ga", "2a", 0, 0, 0], ["Al", "4i", 0.104, 0, 0.6564], ["Al", "4i", 0.2223, 0, 0.3491], ["Al", "4i", 0.3303, 0, 0.9976]], "relaxed_in": "r²SCAN", "starting_structure": "a calculated one from the Alexandria database"}, "ground_state": {"method": "r²SCAN", "program": "dft", "energy_above_hull_meV_per_atom": 94, "magnetic_order": "none"}, "notes_on_the_results": {"notes": ["By Löwdin's projections, Al1's p orbital along the axis of Vzz holds 0.67 electrons, and the two across it 0.77 each on average; Al2's p orbital along the axis of Vzz holds 0.65 electrons, and the two across it 0.78 each on average; Al3's p orbital along the axis of Vzz holds 0.68 electrons, and the two across it 0.75 each on average. These counts move charge from anions to cations, so they compare only between sites with like neighbours, and to about 0.03 electron. In our tests an imbalance of under 0.2 electron followed the gradient poorly.", "At Ti and Ga, a coarser mesh of k-points may change the gradient by up to a quarter, or by 0.04 × 10²¹ V/m² where it is small.", "Where the asymmetry is near 1, Vzz's sign and axis say little."]}, "run_times": {"this_property": ["r²SCAN single point with electric field gradients, 2 runs (9 atoms): 11 s (1,470 k-points) and 24 s (3,024 k-points) on 16 vCPUs (AMD EPYC).", "r²SCAN single point (9 atoms, 640 k-points): 7 s on 16 vCPUs (AMD EPYC).", "Together these used 11 vCPU-minutes."]}}